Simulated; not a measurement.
{"formula": "AgBSe2", "space_group": "I-42d", "property": "point defect", "of": {"defect": "Ag vacancy"}, "method": {"name": "HSE06 supercell at one k-point, with the atoms held where r²SCAN left them after a search in PBEsol, and corrected for its size", "program": "VASP 6.6.1, with our DFT code for the band gap and the permittivities, and pydefect 0.10.1 for the correction"}, "notes": ["Charges from +1 to −1 were calculated, in a supercell of 48 atoms whose images lie 10.2 Å apart. There, at one mean-value k-point, away from Γ, VASP relaxed seven defect structures with PBEsol, and then, with r²SCAN, the best at each charge that the defect held. A relaxation stops, often at its first step in the second functional, once it is predicted to gain under 4 meV more in the first or 8 meV in the second, and that gain is counted. One that runs out of steps may have up to 50 meV left. The size correction (after Kumagai and Oba) uses a static permittivity of 9.3 to 10.8 by axis.", "The remaining notes are on the crystal's structure and ground state.", "r²SCAN puts Cu's and Ag's filled d levels too high, so such a compound's gap is typically 0.6 to 1.1 eV too narrow, and can close."], "caution": "Some of these results are doubtful; see the notes after them.", "structure": {"cell": {"a": 5.79, "c": 9.119}, "sites": [["Ag", "4a", 0, 0, 0], ["B", "4b", 0, 0, 0.5], ["Se", "8d", 0.3302, 0.25, 0.125]], "relaxed_in": "r²SCAN", "starting_structure": "a calculated one from the Alexandria database"}, "values": {"host_band_gap_eV": 2.62, "stable_charges": [0, -1], "transition_levels": [{"charges": "0/-1", "above_valence_band_eV": null, "below_conduction_band_eV": null}]}, "ground_state": {"method": "r²SCAN", "program": "our DFT code", "energy_above_hull_meV_per_atom": 54, "magnetic_order": "none"}, "notes_on_the_results": {"notes": ["VASP then ran HSE06 on three of the defect's structures and on the perfect cell, with the atoms held. Those are the states that were stable in r²SCAN or might become so, and the hybrid hasn't tested any other charge. The valence-band top is the perfect cell's highest level, moved by r²SCAN's step from its k-point to the true top, and the gap of 2.6 eV is HSE06's by our DFT code.", "A carrier is widely spread in the hybrid. In so small a cell its exchange with itself and the size correction then make its level too deep, so that isn't settled. In our tests such acceptors came out 0.15 to 0.35 eV deeper than measured.", "As the Fermi level rises through the gap, the defect's charge goes from 0 to −1. (0/−1) isn't settled, and came out 0.22 eV above the valence-band top and 2.40 eV below the conduction-band bottom. No positive state was found to be stable in the gap (though the crossing (+1/0) lies only 0.09 eV inside the valence band).", "Counting from the valence-band top, the study from r²SCAN's energies, in the same gap, has (0/−1) shallow, about 0.056 eV from the valence-band top by a hydrogen-like model.", "At a charge of −1, its 4 nearest Se (at first 2.66 Å away) move about 0.15 Å inwards. At a charge of 0, with one unpaired electron, its 4 nearest Se (at first 2.66 Å away) move about 0.15 Å inwards.", "At a charge of 0 a carrier has a wide orbital, which in so small a cell gains up to 0.14 eV too much by exchange with itself, so it may be bound that much less.", "HSE06 often makes so wide a gap too narrow, by a few tenths of an eV or, in the widest, by over 2 eV, so levels may lie further from one edge or both than is given, and one just inside the true gap may be missed."], "on_the_method": {"known_error": "This sort of defect wasn't checked systematically, but donors' levels deeper than 0.1 eV were 0.3 eV from measured ones on average, and anion vacancies' 0.5 eV."}}, "run_times": {"this_property": ["Our DFT code, r²SCAN single point (8 atoms, 75 k-points): 8 s on 4 vCPUs (Intel Xeon Platinum 8488C).", "Our DFT code, HSE06 single point with band energies (8 atoms, 75 k-points, bands at 5 k-points): 72 s on 16 vCPUs (Intel Xeon).", "Our DFT code, r²SCAN single point with band energies (8 atoms, 5×5×5 k-mesh, bands at 4 k-points): 7 s on 4 vCPUs (Intel Xeon).", "Our DFT code, r²SCAN DFPT Γ-point phonons, permittivity and Born charges with their ground state (8 atoms, 5×5×5 k-mesh, further k-points of its own for the field's response): 32 s on 16 vCPUs (AMD EPYC).", "pydefect, finite-size charge corrections, 8 runs: 1 to 2 s each on 4 vCPUs (AMD EPYC), summing to 14 s.", "Its runs, timed or not, include those on the perfect crystal, and the semilocal search for the defect's structures."]}}